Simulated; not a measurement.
{"formula": "Ca6MgNi", "space_group": "R-3m", "property": "electric field gradients and quadrupole couplings", "method": {"name": "r²SCAN", "program": "our DFT code", "known_error": "In our tests on 74 crystals, 83 quadrupole couplings of various elements lay typically 10% from the measured ones, and within 25% four times in five, though small ones can be far off."}, "notes": ["The gradients are for atoms at rest. Vzz is the tensor's principal value of largest size. A coupling is the size of eQVzz/h, for the isotope's tabulated quadrupole moment Q (Stone, IAEA, INDC(NDS)-0833, 2021).", "The gradient at Ni is less sure than the known error says. In our repeats of gradients over 0.3 × 10²¹ V/m² that passed our other checks, our DFT code's and VASP's sizes differed by over a quarter at 17 of 48 sites of Ni and 12 of 44 of Ir, against 4% of all others."], "caution": "Some of these results are doubtful; see the notes after them.", "structure": {"cell": {"a": 10.354, "c": 9.501}, "sites": [["Ca", "18h", 0.1221, 0.8779, 0.6628], ["Mg", "3a", 0, 0, 0], ["Ni", "3b", 0, 0, 0.5]], "relaxed_in": "r²SCAN", "starting_structure": "a calculated one from the Alexandria database"}, "values": {"sites": {"Ca": {"Vzz_1e21_V_per_m2": -1.49, "asymmetry": 0.63, "isotope": "43Ca", "quadrupole_coupling_size_MHz": 1.47, "highest_NQR_line_MHz": 0.302}, "Mg": {"Vzz_1e21_V_per_m2": 0.29, "asymmetry": 0.0, "Vzz_axis": "along c", "isotope": "25Mg", "quadrupole_coupling_size_MHz": 1.4, "highest_NQR_line_MHz": 0.419}, "Ni": {"Vzz_1e21_V_per_m2": 0.73, "asymmetry": 0.0, "isotope": "61Ni", "quadrupole_coupling_size_MHz": 2.87, "highest_NQR_line_MHz": 1.43}}}, "ground_state": {"method": "r²SCAN", "program": "our DFT code", "energy_above_hull_meV_per_atom": 106, "magnetic_order": "none"}, "notes_on_the_results": {"notes": ["At Ca and Ni, a coarser mesh of k-points may change the gradient by up to a quarter, or by 0.04 × 10²¹ V/m² where it is small."]}, "run_times": {"this_property": ["Our DFT code, r²SCAN single point with electric field gradients, 2 runs (8 atoms): 12 s (800 k-points) and 21 s (1,408 k-points) on 16 vCPUs (Intel Xeon)."]}}